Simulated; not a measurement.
{"formula": "RaSrAl4O8", "space_group": "Imm2", "property": "electric field gradients and quadrupole couplings", "method": {"name": "r²SCAN", "program": "dft", "known_error": "In our tests on 74 crystals, 83 quadrupole couplings of various elements lay typically 10% from the measured ones, and within 25% four times in five, though small ones can be far off."}, "notes": ["The gradients are for atoms at rest. Vzz is the tensor's principal value of largest size. A coupling is the size of eQVzz/h, for the isotope's tabulated quadrupole moment Q (Stone, IAEA, INDC(NDS)-0833, 2021). A site's number counts its element's sites in the structure's order.", "We haven't compared a gradient at Ra with measurement, so the known error doesn't cover it.", "The values leave out spin–orbit coupling.", "The remaining notes are on the crystal's structure and ground state.", "Nearly all the compounds of Ra from which the hull is built are copies of like elements' compounds, so a missing competing phase is likelier than usual.", "The gap in r²SCAN is typically 20 to 30% too narrow, by our tests."], "values": {"sites": {"Ra": {"Vzz_1e21_V_per_m2": -24.4, "asymmetry": 0.5}, "Sr": {"Vzz_1e21_V_per_m2": -5.02, "asymmetry": 0.76, "isotope": "87Sr", "quadrupole_coupling_size_MHz": 37.0, "highest_NQR_line_MHz": 5.87}, "Al": {"Vzz_1e21_V_per_m2": -0.57, "asymmetry": 0.68, "Vzz_axis": "at 34° to its shortest bond (to O)", "isotope": "27Al", "quadrupole_coupling_size_MHz": 2.04, "highest_NQR_line_MHz": 0.568}, "O1": {"Vzz_1e21_V_per_m2": 2.59, "asymmetry": 0.24, "isotope": "17O", "quadrupole_coupling_size_MHz": 1.6, "highest_NQR_line_MHz": 0.476}, "O2": {"Vzz_1e21_V_per_m2": 3.16, "asymmetry": 0.07, "isotope": "17O", "quadrupole_coupling_size_MHz": 1.96, "highest_NQR_line_MHz": 0.586}, "O3": {"Vzz_1e21_V_per_m2": 2.65, "asymmetry": 0.78, "isotope": "17O", "quadrupole_coupling_size_MHz": 1.64, "highest_NQR_line_MHz": 0.45}}}, "structure": {"cell": {"a": 8.423, "b": 9.19, "c": 5.089}, "sites": [["Ra", "2a", 0, 0, 0], ["Sr", "2b", 0, 0.5, 0.4458], ["Al", "8e", 0.2013, 0.3327, 0.9634], ["O", "4c", 0.2173, 0, 0.5655], ["O", "4d", 0, 0.329, 0.05], ["O", "8e", 0.2141, 0.3194, 0.6187]], "relaxed_in": "r²SCAN", "starting_structure": "a guess, made by putting other elements into another crystal's structure, with its cell estimated from like compounds, by learned potentials and a fit to DFT's volumes"}, "ground_state": {"method": "r²SCAN", "program": "dft", "energy_above_hull_meV_per_atom": 0, "magnetic_order": "none"}, "notes_on_the_results": {"notes": ["By Löwdin's projections, Al's p orbital along the axis of Vzz holds 0.42 electrons, and the two across it 0.41 each on average. These counts move charge from anions to cations, so they compare only between sites with like neighbours, and to about 0.03 electron. In our tests an imbalance of under 0.2 electron followed the gradient poorly."]}, "run_times": {"this_property": ["r²SCAN single point with electric field gradients (14 atoms, 256 k-points): 15 s on 4 vCPUs (AMD EPYC).", "r²SCAN single point (14 atoms, 256 k-points): 55 s on 4 vCPUs (Intel Xeon).", "Together these used 4.7 vCPU-minutes."]}}